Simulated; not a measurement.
{"formula": "Cs2MgSn", "space_group": "Cmcm", "property": "relaxed structure and formation energy", "method": {"name": "r²SCAN", "program": "dft", "known_error": "On alloys and other crystals with few anions or none in our tests, it missed measured formation enthalpies by 0.05 eV per atom and volumes by 1.5% on average. Its competing phases and elements may have used any of our builds. Put on one zero, their energies agreed within 0.13 meV per atom in nine of ten, but about one magnetic run in fifty ended in another state."}, "notes": ["A learned potential took the relaxation's first steps, and DFT finished it. No distortion of lower symmetry was looked for, except any that an order of spins or orbitals brings, so the crystal may be unstable against one.", "The values with spin–orbit coupling rest on a further run, with no atom moved. All the others leave it out.", "The hull is built from a list of measured and predicted phases of these elements, in the same method. Most of those were relaxed by a learned potential and then loosely by DFT, which in a few left the potential's cell as it was.", "The formation energy is relative to bcc Cs, hcp Mg and grey Sn."], "caution": "Some of these results are doubtful; see the notes after them.", "structure": {"cell": {"a": 12.172, "b": 9.125, "c": 6.924}, "sites": [["Cs", "8g", 0.1675, 0.3635, 0.25], ["Mg", "4a", 0, 0, 0], ["Sn", "4c", 0, 0.761, 0.25]], "relaxed_in": "r²SCAN", "before_relaxation": {"source": "a calculated one from the Alexandria database", "space_group": "Cmcm", "cell": {"a": 12.187, "b": 9.156, "c": 6.985}, "sites": [["Cs", "8g", 0.1691, 0.3598, 0.25], ["Mg", "4a", 0, 0, 0], ["Sn", "4c", 0, 0.758, 0.25]]}}, "values": {"formation_energy_eV_per_atom": -0.251, "energy_above_hull_meV_per_atom": 0, "cohesive_energy_eV_per_atom": 1.83, "band_gap_eV": 0.54, "gap_is_direct": true, "least_direct_gap_eV": 0.54, "density_g_per_cm3": 3.53, "volume_Å3_per_atom": 48.06, "magnetic_order": "none", "formation_energy_with_spin_orbit_eV_per_atom": -0.253, "band_gap_with_spin_orbit_eV": 0.55, "least_direct_gap_with_spin_orbit_eV": 0.55, "dimensions_of_bonding": 3, "is_polar": false, "nearest_neighbours_Å": {"Mg–Sn": 2.78, "Cs–Cs": 4.08}, "neighbours": {"Cs": "7 Cs at 4.08 to 4.98 Å, 4 Sn (1 at 4.15, 1 at 4.16 and 2 at 4.18 Å) and 4 Mg (2 at 4.26 and 2 at 4.57 Å)", "Mg": "2 Sn at 2.78 Å (180° apart), 2 Mg at 3.46 Å and 8 Cs (4 at 4.26 and 4 at 4.57 Å)", "Sn": "2 Mg at 2.78 Å (77° apart) and 8 Cs (2 at 4.15, 2 at 4.16 and 4 at 4.18 Å)"}, "lowest_mixture_of_other_formulas": [{"formula": "Cs2Mg5Sn3", "space_group": "I4/mmm", "share_of_atoms": 0.5, "formation_energy_eV_per_atom": -0.28, "structure_is_by_analogy": true}, {"formula": "Cs", "share_of_atoms": 0.3}, {"formula": "CsSn", "space_group": "P-43n", "share_of_atoms": 0.2, "formation_energy_eV_per_atom": -0.419, "structure_is_from": "the Materials Project"}], "energy_above_that_mixture_meV_per_atom": -27}, "notes_on_the_results": {"notes": ["With a gap as narrow as this crystal's, r²SCAN can put the wrong valley lowest, as it does in Ge.", "Another structure of this formula, one built by analogy with a form of Na₂MgSn, in space group P6_3/mmc, lies 80 meV per atom above the crystal.", "The relaxed crystal is itself among the listed phases, one from Alexandria.", "No moments survive from a start with parallel spins.", "The band gap is direct, at Γ.", "At its size, the gap in r²SCAN is typically 20 to 40% too narrow, by our tests, and can be under half the real one."]}, "run_times": {"relaxation_and_ground_state": ["The learned potential PET-MAD, first guess at the structure, which DFT may not use (8 atoms): 9 s on 4 vCPUs (AMD EPYC).", "r²SCAN single point, 2 runs (8 atoms): 10 s (36 k-points) and 14 s (24 k-points, spin-polarised) on 4 vCPUs (Intel Xeon).", "r²SCAN relaxation, 2 runs (8 atoms): 9 s (96 k-points, 2 steps) and 42 s (54 k-points, 5 steps) on 4 vCPUs (Intel Xeon).", "r²SCAN single point with band energies, 2 runs (8 atoms, 72 k-points): 8 s (bands at 4 k-points) and 26 s (bands at 63 k-points) on 4 vCPUs (Intel Xeon 6975P-C).", "r²SCAN+SOC single point with band energies (8 atoms, 36 k-points, bands at 10 k-points): 30 s on 4 vCPUs (Intel Xeon 6975P-C).", "Together these used 9.9 vCPU-minutes."]}}